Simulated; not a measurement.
{"formula": "KMgP3O9", "space_group": "P-6c2", "property": "point defect", "of": {"defect": "Ba on K's site"}, "method": {"name": "r²SCAN supercell at one k-point, searched from several starting structures in PBEsol, relaxed in VASP, given its energies by single points in our DFT code, corrected for its size, and set against HSE06's band edges", "program": "VASP 6.6.1 for the supercells' structures, with our DFT code for their energies, our DFT code for the band edges and the permittivity, and pydefect 0.10.1 for the correction", "known_error": "Twenty donors' levels were 0.15 eV from measured ones on average, but the seven deeper than 0.1 eV were 0.4 off and the worst 1.4; formation energies were 0.5 eV off for Schottky and Frenkel pairs, nearly all in halides, and a like calculation of neutral oxygen vacancies was 0.8 eV off. All those tests but the oxygen vacancies' had VASP's energies for the supercells, and not our DFT code's. The cells weren't relaxed again in our DFT code, which would usually change the energies only slightly."}, "notes": ["Charges from +1 to −1 were calculated, in a supercell of 84 atoms whose images lie 9.8 Å apart. There, at one mean-value k-point, away from Γ, VASP relaxed eleven defect structures with PBEsol, and then, with r²SCAN, the best at each charge that the defect held. A relaxation stops, often at its first step in the second functional, once it is predicted to gain under 4 meV more in the first or 8 meV in the second, and that gain is counted. One that runs out of steps may have up to 50 meV left. The size correction (after Kumagai and Oba) uses a static permittivity of 4.9 to 5.3 by axis.", "This Ba has its usual valence at a charge of +1, so at −1 the last electrons may be trapped on the host's atoms beside it. Only the nearest neighbours are listed, so longer bonds may be left out. HSE06 often makes so wide a gap too narrow, by a few tenths of an eV or, in the widest, by over 2 eV, so levels may lie further from one edge or both than is given, and one just inside the true gap may be missed. The edges' error also passes into the formation energies of charged states, and of those with a shallow or localised carrier.", "The remaining notes are on the crystal's structure and ground state.", "A real form can lie above another if it is made at high pressure or temperature. DFT can also misrank two forms, as r²SCAN puts rutile above anatase, and hcp Co above bcc.", "The gap in r²SCAN is typically 20 to 30% too narrow, by our tests."], "structure": {"cell": {"a": 6.623, "c": 9.822}, "sites": [["K", "2a", 0, 0, 0], ["Mg", "2c", "1/3", "2/3", 0], ["P", "6k", 0.4416, 0.049, 0.25], ["O", "6k", 0.4275, 0.2839, 0.25], ["O", "12l", 0.0741, 0.4115, 0.12]], "relaxed_in": "r²SCAN", "starting_structure": "a measured one from the Crystallography Open Database"}, "values": {"host_band_gap_eV": 7.01, "stable_charges": [1, -1], "transition_levels": [{"charges": "+1/-1", "above_valence_band_eV": 5.38, "below_conduction_band_eV": 1.63}], "formation_energy_with_fermi_level_at_valence_band_top_eV": {"+1": -3.03, "0": 3.15, "-1": 7.74}, "formation_energy_with_fermi_level_in_mid_gap_eV": 0.48, "growth_for_these_energies": {"favours_the_defect": "most", "chemical_potentials_from_elements_at_0_K_eV": {"Ba": -5.42, "K": -2.78}, "in_equilibrium_with": ["elemental P", "solid MgP₂O₆", "solid BaP₂O₆ from the Materials Project", "solid BaMgP₂O₇ from the Materials Project"]}}, "ground_state": {"method": "r²SCAN", "program": "our DFT code", "energy_above_hull_meV_per_atom": 6, "magnetic_order": "none"}, "notes_on_the_results": {"notes": ["Aligned by the mean electrostatic potential, HSE06's valence-band top lies 0.86 eV below r²SCAN's, and its conduction-band bottom 0.36 eV above r²SCAN's, whose gap is 5.80 eV with the supercell's settings. Unless it is said below, a deep level stays put while those edges move, so its depth changes by that edge's shift.", "The formation energies and levels are from single points in our DFT code with r²SCAN, at the same k-point, on the structures that VASP relaxed: the perfect cell's and the defect's at charges of +1, 0 and −1. The elements' energies are our DFT code's too, as the chemical potentials are. The structures, the spins and the orbitals that decide which states count are VASP's. So are r²SCAN's own gap and band edges above.", "The level (+1/−1) takes more than one electron at once (negative U), and there the charge 0 lies 0.79 eV higher.", "At a charge of +1, it has 6 O at 2.74 Å, where K had 6 O at 2.78 Å. At a charge of −1, it has 7 O at 2.58 to 2.97 Å, where K had 6 O at 2.78 Å, and lies 0.4 Å off the site, and one O atom has moved 1.4 Å off its site.", "O₂ is taken as no richer than at 1000 K and 1 bar, and all else is at 0 K. With the Fermi level less than 3.03 eV above the valence-band top its energy is below zero, so it would form until it had pushed the Fermi level back.", "The remaining notes are on the crystal's structure and ground state.", "The crystal lies 6 meV per atom above another structure of this formula, one from our own calculations in space group R3."]}, "run_times": {"this_property": ["Our DFT code, r²SCAN single point (28 atoms, 48 k-points): 18 s on 4 vCPUs (AMD EPYC).", "Our DFT code, HSE06 single point with band energies (28 atoms, 18 k-points, bands at 1 k-point): 48 s on 16 vCPUs (AMD EPYC).", "Our DFT code, r²SCAN single point with band energies (28 atoms, 75 k-points, bands at 4 k-points): 18 s on 4 vCPUs (AMD EPYC).", "Our DFT code, r²SCAN DFPT Γ-point phonons, permittivity and Born charges with their ground state (28 atoms, 48 k-points, further k-points of its own for the field's response): 70 s on 16 vCPUs (AMD EPYC).", "pydefect, finite-size charge corrections, 10 runs: 2 s each on 4 vCPUs, summing to 20 s.", "Our DFT code, r²SCAN single point, 4 runs (84 atoms, 1 k-point): from 23 s to 45 s (spin-polarised) on 4 vCPUs (Intel Xeon), summing to 1.9 min.", "Its runs, timed or not, include those on the perfect crystal, and any on an element, but not those behind its hull of competing phases."]}}